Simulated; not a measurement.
{"formula": "HfTa4B6", "space_group": "Cmmm", "property": "electric field gradients and quadrupole couplings", "method": {"name": "r²SCAN", "program": "dft", "known_error": "In our tests on 74 crystals, 83 quadrupole couplings of various elements lay typically 10% from the measured ones, and within 25% four times in five, though small ones can be far off."}, "notes": ["The gradients are for atoms at rest. Vzz is the tensor's principal value of largest size. A coupling is the size of eQVzz/h, for the isotope's tabulated quadrupole moment Q (Stone, IAEA, INDC(NDS)-0833, 2021). A site's number counts its element's sites in the structure's order.", "Spin–orbit coupling is left out, which can move the gradients at and beside Hf and Ta. In our tests it moved some heavy elements' by next to nothing, and Bi's in Bi₂Se₃ by over half."], "caution": "Some of these results are doubtful; see the notes after them.", "values": {"sites": {"Hf": {"Vzz_1e21_V_per_m2": 6.81, "asymmetry": 0.04, "isotope": "177Hf", "quadrupole_coupling_size_MHz": 555, "highest_NQR_line_MHz": 119}, "Ta1": {"Vzz_1e21_V_per_m2": 8.14, "asymmetry": 0.08, "isotope": "181Ta", "quadrupole_coupling_size_MHz": 624, "highest_NQR_line_MHz": 134}, "Ta2": {"Vzz_1e21_V_per_m2": 8.28, "asymmetry": 0.2, "isotope": "181Ta", "quadrupole_coupling_size_MHz": 634, "highest_NQR_line_MHz": 135}, "B1": {"Vzz_1e21_V_per_m2": -0.33, "asymmetry": 0.79, "Vzz_axis": "along c", "isotope": "11B", "quadrupole_coupling_size_MHz": 0.321, "highest_NQR_line_MHz": 0.176}, "B2": {"Vzz_1e21_V_per_m2": -0.28, "asymmetry": 0.56, "Vzz_axis": "along c", "isotope": "11B", "quadrupole_coupling_size_MHz": 0.276, "highest_NQR_line_MHz": 0.145}, "B3": {"Vzz_1e21_V_per_m2": -0.38, "asymmetry": 0.36, "Vzz_axis": "along c", "isotope": "11B", "quadrupole_coupling_size_MHz": 0.368, "highest_NQR_line_MHz": 0.188}}}, "structure": {"cell": {"a": 3.153, "b": 22.791, "c": 3.32}, "sites": [["Hf", "2a", 0, 0, 0], ["Ta", "4i", 0, 0.3845, 0], ["Ta", "4j", 0, 0.1947, 0.5], ["B", "4i", 0, 0.2728, 0], ["B", "4j", 0, 0.0832, 0.5], ["B", "4j", 0, 0.4596, 0.5]], "relaxed_in": "r²SCAN", "starting_structure": "a calculated one, made by putting other elements into a structure from the Materials Project or the Crystallography Open Database and relaxing it with the learned potential PET-OMat"}, "ground_state": {"method": "r²SCAN", "program": "dft", "energy_above_hull_meV_per_atom": 12, "magnetic_order": "none"}, "notes_on_the_results": {"notes": ["By Löwdin's projections, B1's p orbital along the axis of Vzz holds 0.94 electrons, and the two across it 0.87 each on average; B2's p orbital along the axis of Vzz holds 0.94 electrons, and the two across it 0.87 each on average; B3's p orbital along the axis of Vzz holds 0.95 electrons, and the two across it 0.83 each on average. These counts move charge from anions to cations, so they compare only between sites with like neighbours, and to about 0.03 electron. In our tests an imbalance of under 0.2 electron followed the gradient poorly.", "At Hf, Ta1 and Ta2, a coarser mesh of k-points may change the gradient by up to a quarter, or by 0.04 × 10²¹ V/m² where it is small."]}, "run_times": {"this_property": ["r²SCAN single point with electric field gradients, 2 runs (11 atoms): 8 s (1,600 k-points) and 8 s (880 k-points) on 16 vCPUs (AMD EPYC).", "r²SCAN single point (11 atoms, 880 k-points): 12 s on 16 vCPUs (AMD EPYC).", "Together these used 7.5 vCPU-minutes."]}}